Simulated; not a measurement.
{"series": "The ions of Y(NH2)X2, in the gas", "what_changes": "the ligand X", "about": "These values are gathered from the members' own records, and the series may have further members that aren't given here. A pair of members is compared in the methods that have both. The methods disagree on it if two put it in opposite orders, each by more than any stated margin, and it's otherwise too close to tell if one is within that margin. Signs are counted likewise. A percentage is null where the mean size is within the margin. Agreement between methods doesn't show that they're right.", "quantities": [{"quantity": "the vertical ionisation energy, in eV", "methods_and_checks": ["Single points in PySCF, in a triple-zeta basis with diffuse functions (quadruple zeta for CCSD(T)), on ωB97X-D3(BJ) structures, with a shared spin–orbit shift and, unless the value is vertical, zero-point energy. A member may never have been made. The check that follows covers only the members that are marked as within it. On 24 measured vertical ionisation energies of transition metals' compounds (d⁰ and d¹⁰ halides and oxides, metallocenes and two carbonyls), ωB97M-V is off by a mean of 0.22 eV (2.3%), which passes the limit of 5% that was set beforehand, as do its trends."], "members": [{"member": "YH2(NH2) (X = H)", "ωB97M-V": 9.14, "PBE0-D3(BJ)": 8.78, "r²SCAN-D4": 8.57, "B2GP-PLYP-D3(BJ)": 8.96, "CCSD(T)": 9.13}, {"member": "YEt2(NH2) (X = Et)", "note": "YEt2(NH2) has 2 further Y–C contacts at a bonding distance (2.71 Å) and 2 further Y–H contacts at a bonding distance (2.39 Å).", "ωB97M-V": 7.85, "PBE0-D3(BJ)": 7.48, "r²SCAN-D4": 7.29, "B2GP-PLYP-D3(BJ)": 7.64, "CCSD(T)": 7.82}, {"member": "YBr2(NH2) (X = Br)", "ωB97M-V": 9.89, "PBE0-D3(BJ)": 9.61, "r²SCAN-D4": 9.37, "B2GP-PLYP-D3(BJ)": 9.83, "CCSD(T)": 9.91}, {"member": "Y(NH2)(NMe2)2 (X = NMe2, dimethylamido)", "ωB97M-V": 7.54, "PBE0-D3(BJ)": 7.04, "r²SCAN-D4": 6.74, "B2GP-PLYP-D3(BJ)": 7.53, "CCSD(T)": 7.59}, {"member": "Y(NH2)(NEtMe)2 (X = NEtMe, ethylmethylamido)", "ωB97M-V": 7.38, "PBE0-D3(BJ)": 6.93, "r²SCAN-D4": 6.65, "B2GP-PLYP-D3(BJ)": 7.38}, {"member": "Y(NH2)(OEt)2 (X = OEt, ethoxo)", "ωB97M-V": 8.73, "PBE0-D3(BJ)": 8.38, "r²SCAN-D4": 8.02, "B2GP-PLYP-D3(BJ)": 8.65, "CCSD(T)": 8.73}, {"member": "Y(NH2)(OiPr)2 (X = OiPr, isopropoxo)", "ωB97M-V": 8.69, "PBE0-D3(BJ)": 8.32, "r²SCAN-D4": 7.95, "B2GP-PLYP-D3(BJ)": 8.6}], "agreement": {"margin": 0.05, "all methods": {"on_each_member's_sign": {"agree": 7, "disagree": 0}, "on_each_pair's_order": {"agree": 20, "disagree": 0, "too_close_to_tell": 1}}, "PBE0-D3(BJ) against ωB97M-V": {"on_each_member's_sign": {"agree": 7, "disagree": 0}, "on_each_pair's_order": {"agree": 20, "disagree": 0, "too_close_to_tell": 1}, "mean_difference": -0.383, "mean_absolute_difference_as_percent_of_the_mean_size": 4.5, "mean_absolute_difference_in_changes_between_members_as_percent_of_their_mean_size": 7.5}, "r²SCAN-D4 against ωB97M-V": {"on_each_member's_sign": {"agree": 7, "disagree": 0}, "on_each_pair's_order": {"agree": 20, "disagree": 0, "too_close_to_tell": 1}, "mean_difference": -0.661, "mean_absolute_difference_as_percent_of_the_mean_size": 7.8, "mean_absolute_difference_in_changes_between_members_as_percent_of_their_mean_size": 11.7}, "B2GP-PLYP-D3(BJ) against ωB97M-V": {"on_each_member's_sign": {"agree": 7, "disagree": 0}, "on_each_pair's_order": {"agree": 20, "disagree": 0, "too_close_to_tell": 1}, "mean_difference": -0.09, "mean_absolute_difference_as_percent_of_the_mean_size": 1.1, "mean_absolute_difference_in_changes_between_members_as_percent_of_their_mean_size": 8.6}, "CCSD(T) against ωB97M-V": {"on_each_member's_sign": {"agree": 5, "disagree": 0}, "on_each_pair's_order": {"agree": 10, "disagree": 0}, "mean_difference": 0.006, "mean_absolute_difference_as_percent_of_the_mean_size": 0.3, "mean_absolute_difference_in_changes_between_members_as_percent_of_their_mean_size": 3.2}}}, {"quantity": "the adiabatic ionisation energy, in eV", "methods_and_checks": ["Single points in PySCF, in a triple-zeta basis with diffuse functions (quadruple zeta for CCSD(T)), on ωB97X-D3(BJ) structures, with a shared spin–orbit shift and, unless the value is vertical, zero-point energy. A member may never have been made. Each ion has the lowest form that any start reached. Other isomers weren't searched for, and may lie lower. The check that follows covers only the members that are marked as within it. On 23 measured adiabatic ionisation energies of transition metals' compounds (small oxides, carbonyls, Cp compounds and three monofluorides), ωB97M-V is off by a mean of 0.22 eV (2.9%), which passes the limit of 5% that was set beforehand, as do its trends."], "members": [{"member": "YH2(NH2) (X = H)", "note": "YH2(NH2)⁺ has 1 new N–H contact at a bonding distance (1.02 Å). So this value isn't comparable with an intact ion's.", "ωB97M-V": 6.93, "PBE0-D3(BJ)": 6.74, "r²SCAN-D4": 6.77, "B2GP-PLYP-D3(BJ)": 6.82, "CCSD(T)": 6.96}, {"member": "YEt2(NH2) (X = Et)", "note": "YEt2(NH2) has 2 further Y–C contacts at a bonding distance (2.71 Å) and 2 further Y–H contacts at a bonding distance (2.39 Å).", "ωB97M-V": 7.03, "PBE0-D3(BJ)": 6.86, "r²SCAN-D4": 6.74, "B2GP-PLYP-D3(BJ)": 6.95, "CCSD(T)": 7.07}, {"member": "YBr2(NH2) (X = Br)", "ωB97M-V": 9.1, "PBE0-D3(BJ)": 8.88, "r²SCAN-D4": 8.76, "B2GP-PLYP-D3(BJ)": 9.07, "CCSD(T)": 9.15}, {"member": "Y(NH2)(NMe2)2 (X = NMe2, dimethylamido)", "ωB97M-V": 6.98, "PBE0-D3(BJ)": 6.81, "r²SCAN-D4": 6.65, "B2GP-PLYP-D3(BJ)": 6.98, "CCSD(T)": 7.07}, {"member": "Y(NH2)(NEtMe)2 (X = NEtMe, ethylmethylamido)", "note": "Y(NH2)(NEtMe)2⁺ has 1 new Y–C contact at a bonding distance (2.74 Å). So this value isn't comparable with an intact ion's.", "ωB97M-V": 6.74, "PBE0-D3(BJ)": 6.57, "r²SCAN-D4": 6.42, "B2GP-PLYP-D3(BJ)": 6.73}, {"member": "Y(NH2)(OEt)2 (X = OEt, ethoxo)", "ωB97M-V": 7.98, "PBE0-D3(BJ)": 7.82, "r²SCAN-D4": 7.7, "B2GP-PLYP-D3(BJ)": 7.9, "CCSD(T)": 7.98}, {"member": "Y(NH2)(OiPr)2 (X = OiPr, isopropoxo)", "ωB97M-V": 7.94, "PBE0-D3(BJ)": 7.78, "r²SCAN-D4": 7.65, "B2GP-PLYP-D3(BJ)": 7.86}], "agreement": {"margin": 0.05, "all methods": {"on_each_member's_sign": {"agree": 7, "disagree": 0}, "on_each_pair's_order": {"agree": 17, "disagree": 1, "too_close_to_tell": 3}}, "PBE0-D3(BJ) against ωB97M-V": {"on_each_member's_sign": {"agree": 7, "disagree": 0}, "on_each_pair's_order": {"agree": 18, "disagree": 0, "too_close_to_tell": 3}, "mean_difference": -0.177, "mean_absolute_difference_as_percent_of_the_mean_size": 2.4, "mean_absolute_difference_in_changes_between_members_as_percent_of_their_mean_size": 2.4}, "r²SCAN-D4 against ωB97M-V": {"on_each_member's_sign": {"agree": 7, "disagree": 0}, "on_each_pair's_order": {"agree": 17, "disagree": 0, "too_close_to_tell": 4}, "mean_difference": -0.287, "mean_absolute_difference_as_percent_of_the_mean_size": 3.8, "mean_absolute_difference_in_changes_between_members_as_percent_of_their_mean_size": 6.6}, "B2GP-PLYP-D3(BJ) against ωB97M-V": {"on_each_member's_sign": {"agree": 7, "disagree": 0}, "on_each_pair's_order": {"agree": 18, "disagree": 0, "too_close_to_tell": 3}, "mean_difference": -0.0557, "mean_absolute_difference_as_percent_of_the_mean_size": 0.7, "mean_absolute_difference_in_changes_between_members_as_percent_of_their_mean_size": 5.1}, "CCSD(T) against ωB97M-V": {"on_each_member's_sign": {"agree": 5, "disagree": 0}, "on_each_pair's_order": {"agree": 8, "disagree": 0, "too_close_to_tell": 2}, "mean_difference": 0.042, "mean_absolute_difference_as_percent_of_the_mean_size": 0.6, "mean_absolute_difference_in_changes_between_members_as_percent_of_their_mean_size": 3.7}}}, {"quantity": "the adiabatic electron affinity, in eV", "methods_and_checks": ["Single points in PySCF, in a triple-zeta basis with diffuse functions (quadruple zeta for CCSD(T)), on ωB97X-D3(BJ) structures, with a shared spin–orbit shift and, unless the value is vertical, zero-point energy. A member may never have been made. Each ion has the lowest form that any start reached. Other isomers weren't searched for, and may lie lower. The check that follows covers only the members that are marked as within it. On 36 measured adiabatic electron affinities of transition metals' compounds (mostly oxides and carbonyls, with only two halides), ωB97M-V is off by a mean of 0.20 eV (9.8%), which passes the limit of 12% that was set beforehand, as do its trends."], "members": [{"member": "YH2(NH2) (X = H)", "ωB97M-V": 0.47, "PBE0-D3(BJ)": 0.65, "r²SCAN-D4": 0.69, "B2GP-PLYP-D3(BJ)": 0.59, "CCSD(T)": 0.65}, {"member": "YEt2(NH2) (X = Et)", "note": "YEt2(NH2) has 2 further Y–C contacts at a bonding distance (2.71 Å) and 2 further Y–H contacts at a bonding distance (2.39 Å). YEt2(NH2)⁻ has 2 stretched or broken Y–H bonds (3.41, 3.49 Å). So this value isn't comparable with an intact ion's.", "ωB97M-V": 0.28, "PBE0-D3(BJ)": 0.43, "r²SCAN-D4": 0.41, "B2GP-PLYP-D3(BJ)": 0.41, "CCSD(T)": 0.49}, {"member": "YBr2(NH2) (X = Br)", "ωB97M-V": 1.01, "PBE0-D3(BJ)": 1.12, "r²SCAN-D4": 1.15, "B2GP-PLYP-D3(BJ)": 1.1, "CCSD(T)": 1.17}, {"member": "Y(NH2)(NMe2)2 (X = NMe2, dimethylamido)", "ωB97M-V": 0.24, "PBE0-D3(BJ)": 0.39, "r²SCAN-D4": 0.45, "B2GP-PLYP-D3(BJ)": 0.34, "CCSD(T)": 0.42}, {"member": "Y(NH2)(NEtMe)2 (X = NEtMe, ethylmethylamido)", "ωB97M-V": 0.23, "PBE0-D3(BJ)": 0.4, "r²SCAN-D4": 0.44, "B2GP-PLYP-D3(BJ)": 0.33}, {"member": "Y(NH2)(OEt)2 (X = OEt, ethoxo)", "ωB97M-V": 0.28, "PBE0-D3(BJ)": 0.46, "r²SCAN-D4": 0.5, "B2GP-PLYP-D3(BJ)": 0.38, "CCSD(T)": 0.45}, {"member": "Y(NH2)(OiPr)2 (X = OiPr, isopropoxo)", "ωB97M-V": 0.3, "PBE0-D3(BJ)": 0.47, "r²SCAN-D4": 0.52, "B2GP-PLYP-D3(BJ)": 0.4}], "agreement": {"margin": 0.05, "all methods": {"on_each_member's_sign": {"agree": 7, "disagree": 0}, "on_each_pair's_order": {"agree": 13, "disagree": 0, "too_close_to_tell": 8}}, "PBE0-D3(BJ) against ωB97M-V": {"on_each_member's_sign": {"agree": 7, "disagree": 0}, "on_each_pair's_order": {"agree": 13, "disagree": 0, "too_close_to_tell": 8}, "mean_difference": 0.159, "mean_absolute_difference_as_percent_of_the_mean_size": 39.5, "mean_absolute_difference_in_changes_between_members_as_percent_of_their_mean_size": 10.3}, "r²SCAN-D4 against ωB97M-V": {"on_each_member's_sign": {"agree": 7, "disagree": 0}, "on_each_pair's_order": {"agree": 13, "disagree": 0, "too_close_to_tell": 8}, "mean_difference": 0.193, "mean_absolute_difference_as_percent_of_the_mean_size": 48.0, "mean_absolute_difference_in_changes_between_members_as_percent_of_their_mean_size": 15.6}, "B2GP-PLYP-D3(BJ) against ωB97M-V": {"on_each_member's_sign": {"agree": 7, "disagree": 0}, "on_each_pair's_order": {"agree": 13, "disagree": 0, "too_close_to_tell": 8}, "mean_difference": 0.106, "mean_absolute_difference_as_percent_of_the_mean_size": 26.3, "mean_absolute_difference_in_changes_between_members_as_percent_of_their_mean_size": 5.7}, "CCSD(T) against ωB97M-V": {"on_each_member's_sign": {"agree": 5, "disagree": 0}, "on_each_pair's_order": {"agree": 7, "disagree": 0, "too_close_to_tell": 3}, "mean_difference": 0.18, "mean_absolute_difference_as_percent_of_the_mean_size": 39.5, "mean_absolute_difference_in_changes_between_members_as_percent_of_their_mean_size": 6.4}}}, {"quantity": "the peak of the total cross section for ionisation by electrons, in Å²", "methods_and_checks": ["The binary-encounter-Bethe (BEB) model, on PySCF's Hartree–Fock orbitals with its threshold moved to DFT's ionisation energy, or on G₀W₀'s levels from ωB97X-D3(BJ). Both have core potentials beyond Ne. On 1 measured peak cross section of a transition metal's compound, BEB on Hartree–Fock's levels is off by 0.30 Å² (2.0%), but that is too few to judge."], "members": [{"member": "YH2(NH2) (X = H)", "BEB on Hartree–Fock's levels": 8.51, "BEB on G₀W₀'s levels": 9.28}, {"member": "YEt2(NH2) (X = Et)", "note": "YEt2(NH2) has 2 further Y–C contacts at a bonding distance (2.71 Å) and 2 further Y–H contacts at a bonding distance (2.39 Å).", "BEB on Hartree–Fock's levels": 18.9, "BEB on G₀W₀'s levels": 21.3}, {"member": "YBr2(NH2) (X = Br)", "BEB on Hartree–Fock's levels": 14.7, "BEB on G₀W₀'s levels": 16.3}, {"member": "Y(NH2)(NMe2)2 (X = NMe2, dimethylamido)", "BEB on Hartree–Fock's levels": 23.0, "BEB on G₀W₀'s levels": 26.2}, {"member": "Y(NH2)(NEtMe)2 (X = NEtMe, ethylmethylamido)", "BEB on Hartree–Fock's levels": 28.1, "BEB on G₀W₀'s levels": 32.1}, {"member": "Y(NH2)(OEt)2 (X = OEt, ethoxo)", "BEB on Hartree–Fock's levels": 20.7, "BEB on G₀W₀'s levels": 23.7}, {"member": "Y(NH2)(OiPr)2 (X = OiPr, isopropoxo)", "BEB on Hartree–Fock's levels": 25.6, "BEB on G₀W₀'s levels": 29.4}], "agreement": {"BEB on G₀W₀'s levels against BEB on Hartree–Fock's levels": {"on_each_member's_sign": {"agree": 7, "disagree": 0}, "on_each_pair's_order": {"agree": 21, "disagree": 0}, "mean_difference": 2.68, "mean_absolute_difference_as_percent_of_the_mean_size": 13.5, "mean_absolute_difference_in_changes_between_members_as_percent_of_their_mean_size": 17.6}}}, {"quantity": "the mean static electronic polarisability, in Å³", "methods_and_checks": ["ωB97M-V without its VV10 term, in PySCF, with all electrons in x2c-TZVPPall and diffuse functions. The polarisability is the electronic part alone, from the dipole in small static fields. The check that follows covers only the members that are marked as within it. On 16 measured polarisabilities (of hydrides, halides, three metallocenes and OsO4), ωB97M-V is off by a mean of 0.31 Å³ (3.6%), which passes the limit of 6% that was set beforehand, as do its trends."], "members": [{"member": "YH2(NH2) (X = H)", "ωB97M-V": 8.84}, {"member": "YEt2(NH2) (X = Et)", "note": "YEt2(NH2) has 2 further Y–C contacts at a bonding distance (2.71 Å) and 2 further Y–H contacts at a bonding distance (2.39 Å).", "ωB97M-V": 15.5}, {"member": "YBr2(NH2) (X = Br)", "ωB97M-V": 13.7}, {"member": "Y(NH2)(NMe2)2 (X = NMe2, dimethylamido)", "ωB97M-V": 18.5}, {"member": "Y(NH2)(NEtMe)2 (X = NEtMe, ethylmethylamido)", "ωB97M-V": 21.9}, {"member": "Y(NH2)(OEt)2 (X = OEt, ethoxo)", "ωB97M-V": 16.4}, {"member": "Y(NH2)(OiPr)2 (X = OiPr, isopropoxo)", "ωB97M-V": 20.1}]}]}